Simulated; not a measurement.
{"formula": "Tl3TbY2Te6", "space_group": "C2/m", "property": "band gap", "method": {"name": "HSE06, without phonons or spin–orbit coupling, but for the values that name the coupling", "program": "our DFT code", "known_error": "In our tests on six semiconductors with 4f electrons in the core, HSE06's gap was narrower than the measured one, mostly an edge of absorption, by 0.35 eV on average and by up to 0.6."}, "notes": ["HSE06's band edges were sought on its k-mesh, at points where the ground state's bands lie at or near their edges, and where its own levels pointed to a narrower gap. So a place that symmetry doesn't fix is usually taken from those bands, and is only rough.", "Real 4f levels can lie within the gap, and absorb light below it.", "Coordinates of k are in the reciprocal axes of the conventional cell.", "The remaining notes are on the crystal's structure and ground state.", "Tb is calculated as trivalent, with its 4f electrons held in the core, so their moment and levels are left out. Its PAW file is pslibrary's, regenerated with an added f projector that was set by agreement with VASP.", "The ground state's values with spin–orbit coupling are our DFT code's without it, plus the changes that VASP finds in r²SCAN, since our DFT code can't add it with our PAW files that hold 4f electrons in the core."], "caution": "The crystal's structure or ground state is in some doubt; see the notes after the results.", "structure": {"cell": {"a": 7.647, "b": 13.245, "c": 8.479, "beta": 107.49}, "sites": [["Tl", "2a", 0, 0, 0], ["Tl", "4g", 0, 0.3335, 0], ["Tb", "2d", 0, 0.5, 0.5], ["Y", "4h", 0, 0.1667, 0.5], ["Te", "4i", 0.2382, 0, 0.7159], ["Te", "8j", 0.2389, 0.3331, 0.7161]], "relaxed_in": "r²SCAN+rVV10", "starting_structure": "a calculated one from the Alexandria database"}, "values": {"band_gap_eV": 0.98, "gap_type": "indirect", "valence_top_at": "zone-boundary point k = (0, 0, 0.5)", "conduction_bottom_at": "zone-boundary point k = (0, 1, 0)", "least_direct_gap_eV": 1.66, "least_direct_gap_at": "near k = (0, 0.1, 0.5)", "band_gap_with_spin_orbit_eV": 0.87, "least_direct_gap_with_spin_orbit_eV": 1.43}, "ground_state": {"method": "r²SCAN+rVV10", "program": "our DFT code", "energy_above_hull_meV_per_atom": 0, "band_gap_eV": 0.75, "band_gap_with_spin_orbit_eV": 0.64, "magnetic_order_without_4f_moments": "none"}, "notes_on_the_results": {"notes": ["The gap with spin–orbit coupling is HSE06's, less the 0.11 eV that the coupling takes from the gap in VASP's r²SCAN on this structure. That is only an estimate, and may be too wide, since VASP's band edges weren't searched for. The least direct gap with it is estimated in the same way. The coupling can't be added in our DFT code, since our PAW files with 4f electrons in the core are only scalar-relativistic.", "The remaining notes are on the crystal's structure and ground state.", "The ground state's band edges weren't searched for again with spin–orbit coupling, so its gap with that may be too wide."]}, "run_times": {"this_property": ["Our DFT code, HSE06 single point with band energies (12 atoms, 36 k-points, bands at 5 k-points): 2.3 min on 32 vCPUs (Intel Xeon)."]}}